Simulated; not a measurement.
{"formula": "Cs2PbCu2Br6", "space_group": "C2/m", "property": "band gap", "method": {"name": "HSE06, without phonons or spin–orbit coupling, but for the values that name the coupling", "program": "dft", "known_error": "In our tests on ten halides of Tl or Pb, HSE06 without spin–orbit coupling missed the measured gap by 0.3 eV on average, either way."}, "notes": ["HSE06's band edges were sought on its k-mesh, at points where the ground state's bands lie at or near their edges, and where its own levels pointed to a narrower gap. So a place that symmetry doesn't fix is usually taken from those bands, and is only rough.", "The change that spin–orbit coupling makes to the gap is from HSE06 made self-consistent with it.", "In our tests on five halides of Tl or Pb, HSE06's gap with the coupling was 0.4 to 1.0 eV narrower than the measured one.", "Coordinates of k are in the reciprocal axes of the conventional cell.", "The remaining notes are on the crystal's structure and ground state.", "r²SCAN binds monovalent Cu in halides too weakly against divalent Cu and the metal, by 0.3 to 0.5 eV for each Cu atom in our tests against measurement. So it makes the real CuCl, CuBr and CuI unstable, and halides with less Cu too stable."], "caution": "The crystal's structure or ground state is in some doubt; see the notes after the results.", "values": {"band_gap_eV": 2.72, "gap_type": "indirect", "valence_top_at": "near k = (0.02, 0.41, −0.49)", "conduction_bottom_at": "zone-boundary point k = (0, 0, 0.5)", "least_direct_gap_eV": 2.9, "least_direct_gap_at": "zone-boundary point k = (0, 0, 0.5)", "band_gap_with_spin_orbit_eV": 2.46, "least_direct_gap_with_spin_orbit_eV": 2.61}, "structure": {"cell": {"a": 13.747, "b": 7.92, "c": 8.103, "beta": 121.36}, "sites": [["Cs", "4i", 0.2374, 0, 0.7279], ["Pb", "2a", 0, 0, 0], ["Cu", "4i", 0.4509, 0, 0.314], ["Br", "4i", 0.2535, 0, 0.1961], ["Br", "8j", 0.0405, 0.2501, 0.3055]], "relaxed_in": "r²SCAN+rVV10", "starting_structure": "a calculated one from the Alexandria database"}, "ground_state": {"method": "r²SCAN+rVV10", "program": "dft", "energy_above_hull_meV_per_atom": 40, "band_gap_eV": 1.72, "band_gap_with_spin_orbit_eV": 1.51, "magnetic_order": "none"}, "notes_on_the_results": {"notes": ["The remaining notes are on the crystal's structure and ground state.", "The crystal's relaxation moved far from the starting structure."]}, "run_times": {"this_property": ["HSE06 single point with band energies, 2 runs (11 atoms): 18 s (16 k-points, bands at 2 k-points) and 29 s (3×3×3 k-mesh, bands at 9 k-points) on 16 vCPUs (Intel Xeon).", "HSE06+SOC single point with band energies (11 atoms, 16 k-points, bands at 2 k-points): 1.8 min on 16 vCPUs (Intel Xeon).", "Together these used 41 vCPU-minutes."]}}